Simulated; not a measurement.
{"formula": "TiCuP2", "space_group": "P4/nmm", "property": "Bader charges", "method": {"name": "r²SCAN, with Bader's analysis of the density", "program": "our DFT code", "known_error": "In our tests on over 100 crystals, our DFT code's and VASP's mean charges of an element differed by 0.01 e in the median, and by about 0.3 e at most, in perchlorates, where our DFT code's match a calculation with all the electrons."}, "notes": ["Sites are numbered by element in the order of the structure's list, and are given only where an element's atoms differ by 0.05 e or more.", "A Bader charge is not an oxidation state: in a salt it's usually smaller, and in an alloy it also counts how the atoms share the space.", "Our own script averages the atoms' charges, and gives any maximum of the density on a bond between two like atoms of a non-metal or metalloid to those atoms.", "Electrons between the atoms, as in an electride, count as an atom's unless the density has a maximum there."], "values": {"mean_charges_e": {"Ti": 1.52, "Cu": 0.2, "P": -0.86}, "charges_of_unlike_sites_e": {"P1": -0.61, "P2": -1.11}, "mean_basin_volumes_Å3": {"Ti": 9.5, "Cu": 10.9, "P": 16.9}}, "structure": {"origin_choice": 2, "cell": {"a": 3.475, "c": 8.992}, "sites": [["Ti", "2c", 0.25, 0.25, 0.2915], ["Cu", "2a", 0.75, 0.25, 0], ["P", "2b", 0.75, 0.25, 0.5], ["P", "2c", 0.25, 0.25, 0.8168]], "relaxed_in": "r²SCAN", "starting_structure": "a calculated one from the Alexandria database"}, "ground_state": {"method": "r²SCAN", "program": "our DFT code", "energy_above_hull_meV_per_atom": 75, "magnetic_order": "none"}, "run_times": {"this_property": ["Our DFT code, r²SCAN single point with Bader charges (8 atoms, 784 k-points): 16 s on 4 vCPUs (AMD EPYC)."]}}